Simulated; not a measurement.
{"formula": "Sr2PrSbO6", "space_group": "P2_1/c", "property": "lattice thermal conductivity", "of": {"temperature_K": 300}, "method": {"name": "the phonons' Boltzmann equation with three-phonon, four-phonon and isotope scattering, and wave-like tunnelling between branches, on forces from r²SCAN", "program": "Our DFT code, phono3py 4.13 and FourPhonon 1.3, with our own scripts for the force constants", "known_error": "In our test of r²SCAN near 300 K on 44 crystals that are bonded in three dimensions, it lay typically 13% above single crystals' measured values and 50% above polycrystals', and one in ten was off by a factor of 2."}, "notes": ["The crystal is taken as perfectly ordered, and any mixing of its elements on one kind of site, as in a solid solution, would usually lower the conductivity, and greatly if their masses differ widely.", "The conductivity is a mean over directions, for the perfect lattice as it is at 0 K, whether or not that survives to this temperature.", "The force constants were fitted to the forces in 70 randomly displaced supercells, with Born charges found by perturbation theory in our DFT code with r²SCAN.", "The strongest bonds set the cubic forces' share, which says little of a loosely held atom.", "The carriers' medians are weighted by the heat that each mode carries, and that of the free path needn't be the product of the other two. These medians follow whichever modes still carry the heat, so more scattering can raise them.", "Branches are counted from the lowest at each wavevector.", "The phonons' mesh has 315 wavevectors, and a listed mode's share of the heat is that of all its equivalent wavevectors together. The modes nearest Γ also stand for the longer waves that the mesh misses, so their shares, and those of the lowest frequencies, depend on the mesh.", "Tunnelling between branches is in the conductivity, and is left out of the shares of the heat and of the medians.", "The 4f levels of Pr, which scatter phonons and hold heat in a real crystal, are left out.", "Wavevectors q are in the reciprocal axes of the conventional cell.", "Our tests of these vibrations against measurement had no crystal with a partly filled 4f shell in the core.", "The values leave out spin–orbit coupling.", "The remaining notes are on the crystal's structure and ground state.", "Pr is calculated as trivalent, with its 4f electrons held in the core, so their moment and levels are left out. Its PAW file is pslibrary's, regenerated with an added f projector that was set by agreement with VASP.", "Pr's filled 4f level can really lie above the anions' bands, and narrow the gap greatly.", "The gap in r²SCAN is usually too narrow, unless a real 4f level lies inside it.", "The ground state's values with spin–orbit coupling are our DFT code's without it, plus the changes that VASP finds in r²SCAN, since our DFT code can't add it with our PAW files that hold 4f electrons in the core."], "caution": "The crystal's structure or ground state is in some doubt; see the notes after the results.", "values": {"conductivity_W_per_m_K": 2.5, "conductivity_by_axis_W_per_m_K": {"a": 2.4, "b": 2.4, "c": 2.3}, "principal_conductivities_W_per_m_K": [2.3, 2.4, 2.7], "isotopically_pure_conductivity_W_per_m_K": 2.5, "conductivity_in_100_nm_grains_W_per_m_K": 2.0, "conductivity_by_axis_within_one_100_nm_grain_W_per_m_K": {"a": 1.9, "b": 1.9, "c": 1.8}, "frequency_below_which_heat_is_carried_in_100_nm_grains_cm-1": {"50%": 66, "90%": 245}, "percent_of_heat_by_the_lowest_three_branches_in_100_nm_grains": 57, "lattice_thermal_diffusivity_mm2_per_s": 1.1, "isochoric_heat_capacity_MJ_per_m3_K": 2.27, "heat_carriers": {"median_free_path_nm": 23, "median_speed_km_per_s": 2.9, "median_lifetime_ps": 6.0, "percent_of_heat_capacity_that_carries_half_the_heat": 0.48}, "frequency_below_which_heat_is_carried_cm-1": {"50%": 56, "90%": 187}, "percent_of_heat_by_frequency_cm-1": {"0 to 50": 46, "50 to 100": 28, "100 to 150": 12, "150 to 200": 5, "200 to 250": 2, "250 to 300": 1, "300 to 350": 1, "350 to 400": 1, "over 400": 5}, "percent_of_heat_by_branch": {"1": 20, "2": 22, "3": 25, "4": 2, "5": 3, "6": 1, "7 to 60": 27}, "modes_that_carry_the_most_heat": [{"branch": 3, "at": "q = (1/9, 0, 0)", "equivalent_wavevectors": 2, "frequency_cm-1": 43, "speed_km_per_s": 5.4, "lifetime_ps": 19, "percent_of_heat": 4.1}, {"branch": 3, "at": "q = (0, 0, 1/5)", "equivalent_wavevectors": 2, "frequency_cm-1": 50, "speed_km_per_s": 6.1, "lifetime_ps": 14, "percent_of_heat": 3.9}, {"branch": 3, "at": "q = (1/9, 1/7, −1/5)", "equivalent_wavevectors": 4, "frequency_cm-1": 63, "speed_km_per_s": 5.5, "lifetime_ps": 8.3, "percent_of_heat": 3.4}, {"branch": 2, "at": "q = (0, 1/7, 0)", "equivalent_wavevectors": 2, "frequency_cm-1": 29, "speed_km_per_s": 3.6, "lifetime_ps": 25, "percent_of_heat": 2.8}, {"branch": 3, "at": "q = (0, 1/7, 0)", "equivalent_wavevectors": 2, "frequency_cm-1": 47, "speed_km_per_s": 5.6, "lifetime_ps": 10, "percent_of_heat": 2.8}, {"branch": 3, "at": "q = (0, 1/7, 1/5)", "equivalent_wavevectors": 4, "frequency_cm-1": 66, "speed_km_per_s": 5.5, "lifetime_ps": 6.8, "percent_of_heat": 2.8}, {"branch": 3, "at": "q = (1/9, 0, −1/5)", "equivalent_wavevectors": 2, "frequency_cm-1": 42, "speed_km_per_s": 5.7, "lifetime_ps": 12, "percent_of_heat": 2.7}, {"branch": 3, "at": "q = (1/9, 1/7, 0)", "equivalent_wavevectors": 4, "frequency_cm-1": 68, "speed_km_per_s": 5.7, "lifetime_ps": 5.9, "percent_of_heat": 2.6}], "heat_capacity_weighted_anharmonic_linewidth_percent_of_frequency": 3.2, "cubic_forces_at_classical_thermal_displacements_percent_of_harmonic": 15, "four_phonon_percent_of_heat_carrying_phonons_scattering": 12, "tunnelling_percent_of_conductivity": 17}, "structure": {"cell": {"a": 5.898, "b": 6.03, "c": 10.241, "beta": 124.74}, "sites": [["Sr", "4e", 0.2617, 0.0432, 0.7498], ["Pr", "2a", 0, 0, 0], ["Sb", "2d", 0.5, 0, 0.5], ["O", "4e", 0.1801, 0.0342, 0.2731], ["O", "4e", 0.2746, 0.6869, 0.0462], ["O", "4e", 0.3721, 0.2283, 0.0536]], "relaxed_in": "r²SCAN", "starting_structure": "a calculated one from the Open Quantum Materials Database"}, "ground_state": {"method": "r²SCAN", "program": "our DFT code", "energy_above_hull_meV_per_atom": 0, "magnetic_order_without_4f_moments": "none"}, "notes_on_the_results": {"notes": ["The direction of the lowest principal value lies 18° from c.", "The conductivity would be 12% higher without four-phonon scattering, and unchanged in the relaxation-time approximation.", "Our own correction for the longest sound waves, which phono3py's mesh samples poorly, gives 15% of the conductivity.", "The grains' walls are taken to scatter every phonon. The conductivity in grains includes 0.42 W/(m K) of tunnelling, which was calculated again with the walls' scattering added to the modes' widths. The values by axis within one grain include tunnelling.", "Tunnelling isn't calculated again for the mean values without four-phonon scattering and with one isotope of each element, but is held at 0.42 W/(m K).", "By the fitted force constants, the lowest optical mode at Γ is 82 cm⁻¹, with 38% of its kinetic energy on Pr, 36% on Sr, 13% on O and 13% on Sb; and the lowest mode of the waves that double the cell, at q = (1/2, 0, 0), is 46 cm⁻¹, with 44% of its kinetic energy on Sr, 36% on Pr and 20% on O. A mode can be low because its atoms are heavy, so these shares needn't show which atom is held most loosely.", "A separate calculation of its harmonic spectrum, by frozen waves, found no imaginary mode at its own wavevectors.", "The remaining notes are on the crystal's structure and ground state.", "Learned potentials relaxed some other structures of this formula and put them higher, and DFT didn't calculate them, so one may still be lower."]}, "run_times": {"this_property": ["Drawing of randomly displaced supercells: 2 s on 4 vCPUs (Intel Xeon).", "Our DFT code, r²SCAN single point, 58 runs: from 9 s (100 atoms, 2 k-points) to 26 s (100 atoms, 6 k-points) on 16 vCPUs (AMD EPYC), summing to 15 min.", "Our DFT code, r²SCAN single point, 16 runs: from 25 s to 33 s (both of those: 60 atoms, 4 k-points) on 4 vCPUs (AMD EPYC), summing to 8.2 min.", "Our DFT code, r²SCAN DFPT permittivity and Born charges with their ground state (20 atoms, 36 k-points, 144-point k-mesh for the field's response in a reduced basis): 3.3 min on 16 vCPUs (AMD EPYC).", "phono3py and FourPhonon, phonon Boltzmann transport with three-phonon scattering and randomly sampled four-phonon processes, after a fit of force constants to given forces (20 atoms, 315 three-phonon q-points): 8.2 min on 16 vCPUs (AMD EPYC).", "Together these used 7.5 vCPU-hours."]}}